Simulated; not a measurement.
{"formula": "NaPuBr6", "space_group": "R-3", "property": "effective masses", "method": {"name": "r²SCAN+rVV10 without spin–orbit coupling or phonons, as the bare bands' conductivity masses, averaged over each edge's carriers at 300 K", "program": "The DFT code and BoltzTraP2 26.3.1"}, "notes": ["A carrier's mass is the harmonic mean over directions.", "The distance to the next band is the least at one k-point, among the states within 0.1 eV of the edge.", "The masses are averaged over magnetic domains.", "The moments are held in their order, which a real crystal may have lost at 300 K. Another order, even of nearly the same energy, can halve or double a heavy mass.", "Values are capped at 50 mₑ. A heavier mass is only rough, and the interpolation's noise can make it far too light.", "In reality an actinide's 5f bands are much changed by spin–orbit coupling and by correlation, which are left out, so the figures for any edge that is made of them are only a rough guide.", "The remaining notes are on the crystal's structure and ground state.", "A partly filled 5f shell has several states in r²SCAN, and a calculation can end in one that is up to 0.1 eV per atom above the lowest, with another gap and another ranking of the magnetic orders.", "r²SCAN puts the filled 5f levels of plutonium too high and the empty ones too low, so the real gap may be much wider than r²SCAN's, as it was by 1.5 to 2 eV in our tests of three dioxides.", "r²SCAN+rVV10 can choose the wrong magnetic order, or give one to a crystal that really has none."], "caution": "Some of these results are doubtful; see the notes after them.", "values": {"electron_mass_mₑ": "over 50", "electron_masses_by_direction_mₑ": {"in the ab plane": "over 50", "along c": "over 50"}, "electron_density_of_states_mass_mₑ": 24, "effective_density_of_conduction_states_at_300_K_per_cm3": 2.9e+21, "distance_to_the_next_conduction_band_of_its_spin_eV": 0.03, "hole_mass_mₑ": 6.0, "hole_masses_by_direction_mₑ": {"in the ab plane": 6.7, "along c": 5.0}, "hole_density_of_states_mass_mₑ": 5.7, "effective_density_of_valence_states_at_300_K_per_cm3": 3.5e+20, "distance_to_the_next_valence_band_of_its_spin_eV": 0.01}, "structure": {"cell": {"a": 6.829, "c": 19.056}, "sites": [["Na", "3a", 0, 0, 0], ["Pu", "3b", 0, 0, 0.5], ["Br", "18f", 0.0248, 0.3326, 0.4191]], "relaxed_in": "r²SCAN+rVV10", "starting_structure": "a calculated one from the Alexandria database"}, "ground_state": {"method": "r²SCAN+rVV10", "program": "dft", "energy_above_hull_meV_per_atom": 74, "magnetic_order": "antiferromagnetic"}, "notes_on_the_results": {"notes": ["Electrons: 300 mₑ in the ab plane and 83 along c, with a harmonic mean of 160. Their density-of-states mass, with all bands and valleys, is 23.5 mₑ. At the edge's own wavevector, the next band of its spin lies 0.03 eV higher. Among the states within 0.1 eV of the edge, that vertical distance is no smaller.", "The gap of these bands, 0.78 eV, is well under HSE06's, 1.42, so their edges may be other states than the real ones, or have other shapes.", "The magnetic cell is twice as large as the crystal's primitive cell. That folds the bands, so the next band can be the same one, brought from another wavevector.", "The remaining notes are on the crystal's structure and ground state.", "The ground state's moments on plutonium are the spins alone, without the orbital moments that spin–orbit coupling brings. The real moments on plutonium, and their order, may be quite different, or they may vanish."], "on_the_method": {"known_error": "We have no test on magnets or on bands as narrow as its electrons' and holes', whose masses depend strongly on the functional, and whose real carriers often hop as small polarons."}}, "run_times": {"this_property": ["r²SCAN+rVV10 single point with band energies, 6 runs (16 atoms, 100 k-points, spin-polarised): from 2.3 min (bands at 302 k-points) to 3.6 min (bands at 320 k-points) on 16 vCPUs, summing to 17 min.", "BoltzTraP2, band interpolation and Boltzmann transport (16 atoms, 26 bands, 332 irreducible k-points): 9 s on 4 vCPUs (AMD EPYC).", "Together these used 4.6 vCPU-hours."]}}